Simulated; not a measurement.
{"formula": "Mn5Si3O12", "space_group": "I4_1/a", "property": "the elastic constants, and the bulk, shear and Young's moduli", "method": {"name": "small strains, starting from the crystal as relaxed in r²SCAN+D3", "program": "our DFT code", "run_in": "r²SCAN+D3", "as_run": ["Our DFT code strained the relaxed crystal, in r²SCAN+D3."], "by_quantity": ["elastic constant C₁₁, elastic constant C₁₂, elastic constant C₁₃, elastic constant C₃₃, elastic constant C₄₄, elastic constant C₆₆: r²SCAN+D3; in the listed cell's axes, as a mean over any domains of the calculated I4_1/a structure"], "in_general": "The cell is strained slightly along each independent direction, its atoms are relaxed, and the elastic constants are read from the stresses, in the ground state's own method and magnetic order. The moduli are Hill's means for a dense polycrystal at 0 K. They say how a perfect crystal gives at first, and nothing of when it yields or breaks. Our DFT code, VASP or ABINIT gives the forces and stresses, and our own scripts fit the constants to them. Outside our DFT code they also relax the atoms, and they correct VASP's stress for its cutoff."}, "notes": ["Our DFT code strained the relaxed crystal, in r²SCAN+D3."], "caution": "Some of these results are doubtful; see the notes after them.", "structure": {"origin_choice": 2, "cell": {"a": 11.737, "c": 11.839}, "sites": [["Mn", "8c", 0, 0, 0], ["Mn", "8d", 0, 0, 0.5], ["Mn", "8e", 0, 0.25, 0.3725], ["Mn", "16f", 0.1261, 0.0015, 0.7511], ["Si", "4a", 0, 0.25, 0.125], ["Si", "4b", 0, 0.25, 0.625], ["Si", "16f", 0.1243, 0.4955, 0.7601], ["O", "16f", 0.0343, 0.0503, 0.3294], ["O", "16f", 0.036, 0.441, 0.8539], ["O", "16f", 0.0469, 0.1525, 0.0385], ["O", "16f", 0.0534, 0.3431, 0.5352], ["O", "16f", 0.1482, 0.0409, 0.5449], ["O", "16f", 0.1678, 0.4682, 0.0634]], "relaxed_in": "r²SCAN+D3", "starting_structure": "a measured one from the Crystallography Open Database"}, "values": {"bulk_modulus_in_GPa": 160, "shear_modulus_in_GPa": 47, "Young's_modulus_in_GPa": 129}, "notes_on_the_results": {"notes": ["Elastic constants in GPa (atoms relaxed under strains of about 1%, x along a and y in the plane of a and b, averaged over magnetic domains): C₁₁ = 240, C₁₂ = 135, C₁₃ = 127, C₃₃ = 195, C₄₄ = 43.6, C₆₆ = 57.3, C₁₆ = −10.7.", "A polycrystal, by Hill's mean: bulk modulus 160 GPa, shear modulus 47.3 GPa, Young's modulus 129 GPa, Poisson's ratio 0.37."], "on_the_method": {"caveats": ["D3's coefficients change steeply with this crystal's size, which may have given it a false cell, energy, modulus or magnetic order."]}}, "run_times": {"this_calculation": ["Our DFT code, r²SCAN+D3 relaxation in a fixed cell for the elastic constants, 9 runs (80 atoms, 3×3×3 k-mesh, spin-polarised): from 2.9 min (3 steps) to 11 min (10 steps) on 16 vCPUs, summing to 61 min."]}}